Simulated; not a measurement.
{"molecule": "Rh(CNMe)", "what": "The cross section and rate for the ionisation of (methyl isocyanide)rhodium by electrons, with its polarisability, in the gas", "formula": "C2H3NRh", "ligands": {"CNMe": "methyl isocyanide"}, "about": "Each species is calculated as one molecule in vacuum, in its lowest form found. Molecules are chosen to fill series, and some have never been made.", "series": ["The ions of M(CNMe), in the gas", "The ions of RhL (L neutral), in the gas"], "method": {"structure": "The lowest form found of the neutral, a doublet, from starts that the learned potential OrbMol-v2 proposed. It was relaxed in ωB97X-D3(BJ), in PySCF.", "cross_section": "The binary-encounter-Bethe (BEB) model of Kim and Rudd (Phys. Rev. A 50, 3954), a formula with no fitted constant, on the binding and kinetic energies of Hartree–Fock orbitals from PySCF 2.15.1. Those are in def2-TZVP. The level with the largest share (64%) of the orbital that ωB97X-D3(BJ)'s ion lacks is moved to ωB97M-V's vertical ionisation energy, as is any that lies above that, and the others keep Hartree–Fock's energies, which are often too deep. The rates depend strongly on those levels, so they're rougher than the peak. It's the total over all the ions that a collision gives, but leaves out excitation followed by autoionisation. Orbitals of like energies are listed together. Atoms beyond Ne have that basis uncontracted, and SBKJC core potentials, after Huo and Kim (Chem. Phys. Lett. 319, 576). Ionisation from those cores is left out.", "on_G₀W₀'s_levels": "The same sum, on ωB97X-D3(BJ)'s orbitals in that basis, with their binding energies from PySCF's G₀W₀ (density-fitted, by analytic continuation), and with no level moved. Each estimates a band of the photoelectron spectrum, without spin–orbit coupling, though beyond about 20 eV a real band often breaks up into satellites. Levels that DFT puts deeper than 40 eV only keep DFT's energies, and are marked so. A level's make-up is Löwdin's, in the free atoms' orbitals. Each spin has levels of its own, which only roughly stand for the ion's multiplets.", "dipole_and_polarisability": "ωB97M-V without its VV10 term, in PySCF, with all electrons in x2c-TZVPPall and diffuse functions. The polarisability is the electronic part alone, from the dipole in small static fields."}, "checks_against_measurements": ["On 1 measured peak cross section of a transition metal's compound, BEB on Hartree–Fock's levels is off by 0.30 Å² (2.0%), but that is too few to judge. BEB on G₀W₀'s levels is off by 9.7%.", "The rates, and the cross sections away from the peak, aren't checked.", "On 23 measured first photoelectron bands of transition metals' compounds (mostly closed shells), G₀W₀ is off by a mean of 0.25 eV (2.6%) and at most 0.7 eV, which passes the limit of 5% that was set beforehand. Their deeper levels aren't checked.", "On 16 measured polarisabilities (of hydrides, halides, three metallocenes and OsO4), ωB97M-V is off by a mean of 0.31 Å³ (3.6%), which passes the limit of 6% that was set beforehand, as do its trends. It had no case like this one, so this counts as unchecked."], "vertical_ionisation_energy_eV": {"ωB97M-V": 6.56, "PBE0-D3(BJ)": 6.55, "r²SCAN-D4": 6.65, "B2GP-PLYP-D3(BJ)": 6.74, "CCSD(T)": 6.66}, "Hartree–Fock_orbitals_[binding_eV,kinetic_eV,electrons]": [[5.0, 15.3, 1, "moved to the ionisation energy"], [9.7, 60.1, 1], [9.9, 68.9, 2], [10.3, 73.9, 1], [11.0, 70.2, 2], [11.3, 76.3, 1], [12.4, 77.6, 1], [14.0, 39.7, 4], [16.5, 46.9, 1], [17.2, 51.9, 1], [17.9, 29.0, 4], [20.7, 43.6, 2], [28.4, 43.8, 2], [35.2, 58.1, 2], [61.2, 64.9, 3], [65.1, 64.8, 3], [99.0, 43.3, 1], [102.1, 43.0, 1], [307.9, 436.0, 4], [425.0, 601.7, 2]], "BEB_cross_section_Å²": {"8 eV": 0.409, "10 eV": 0.944, "12 eV": 1.74, "15 eV": 3.08, "20 eV": 5.32, "30 eV": 8.61, "50 eV": 11.2, "70 eV": 11.8, "100 eV": 11.6, "200 eV": 9.39, "500 eV": 5.66, "1000 eV": 3.47}, "its_peak": {"eV": 75, "Å²": 11.8}, "BEB_rate_coefficient_for_Maxwellian_electrons_m³_per_s": {"kT = 2 eV": {"value": 1.2e-15, "with_the_methods'_highest_and_lowest_ionisation_energies": [1e-15, 1.2e-15]}, "kT = 3 eV": {"value": 5.5e-15, "with_the_methods'_highest_and_lowest_ionisation_energies": [5.1e-15, 5.5e-15]}, "kT = 5 eV": {"value": 2.4e-14, "with_the_methods'_highest_and_lowest_ionisation_energies": [2.3e-14, 2.4e-14]}, "kT = 10 eV": {"value": 9.6e-14, "with_the_methods'_highest_and_lowest_ionisation_energies": [9.4e-14, 9.6e-14]}}, "on_G₀W₀'s_levels": {"G₀W₀_levels_[binding_eV,kinetic_eV,electrons,make-up]": [[6.3, 47.4, 1, "57% Rh 4d, 33% Rh 5s"], [7.0, 49.9, 1, "58% Rh 4d, 29% Rh 5s"], [7.5, 69.1, 3, "90% Rh 4d"], [8.0, 70.2, 3, "90% Rh 4d"], [8.7, 74.5, 1, "100% Rh 4d"], [12.4, 39.2, 4, "42% C 2p, 36% N 2p"], [13.9, 49.7, 2, "40% C 2p, 26% C 2s"], [16.2, 29.4, 4, "51% C 2p, 24% H 1s"], [18.3, 44.0, 2, "33% C 2p, 23% N 2p"], [24.6, 45.6, 2, "40% C 2s, 36% N 2p"], [29.3, 58.4, 2, "49% N 2s, 26% C 2s"], [54.2, 65.0, 4, "99% Rh 4p", "DFT's"], [55.2, 65.3, 2, "100% Rh 4p", "DFT's"], [87.8, 43.7, 2, "98% Rh 4s", "DFT's"], [281.2, 435.5, 4, "99% C 1s", "DFT's"], [392.8, 601.1, 2, "99% N 1s", "DFT's"]], "BEB_cross_section_Å²": {"8 eV": 0.487, "10 eV": 1.9, "12 eV": 3.23, "15 eV": 5.26, "20 eV": 8.36, "30 eV": 12.4, "50 eV": 15.4, "70 eV": 15.9, "100 eV": 15.4, "200 eV": 12.3, "500 eV": 7.28, "1000 eV": 4.43}, "its_peak": {"eV": 70, "Å²": 15.9}, "BEB_rate_coefficient_for_Maxwellian_electrons_m³_per_s": {"kT = 2 eV": 2e-15, "kT = 3 eV": 9.3e-15, "kT = 5 eV": 3.8e-14, "kT = 10 eV": 1.4e-13}, "agreement": "Its first level, at 6.26 eV, is 4% below ωB97M-V's vertical ionisation energy without its spin–orbit shift. Its peak is 35% above that on Hartree–Fock's levels, and its rate at kT = 3 eV is 70% above theirs."}, "in_ωB97M-V": {"dipole_moment_D": 1.85, "mean_polarisability_Å³": 11.9}, "atoms_in_ωB97X-D3(BJ)_Å": "Rh 0.000 0.000 0.000; C 0.570 -0.631 1.659; N 0.927 -1.028 2.699; C 1.362 -1.516 3.958; H 0.519 -1.564 4.650; H 2.124 -0.852 4.370; H 1.786 -2.516 3.842", "run_times": ["ωB97X-D3(BJ) relaxations of a neutral species, with its vibrations, and its single points in four functionals and with spin–orbit coupling, and its ions at that structure, its Hartree–Fock orbitals and its dipole in small fields, in PySCF (7 atoms): 880 s on 4 vCPUs (Intel Xeon).", "ωB97X-D3(BJ) single points of a neutral and its cation, with the neutral's Hartree–Fock orbitals and G0W0 levels, in PySCF (7 atoms): 46 s on 4 vCPUs (AMD EPYC)."]}